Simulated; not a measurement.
{"title": "The resistivity that dilute O adds to YSi", "method": "Plane-wave PAW DFT in our DFT code, at 570 eV with a Fermi–Dirac smearing of 0.1 eV. In a small cell of 64 sites, r²SCAN relaxed each defect from one or more shaken starts with no symmetry, and the lowest end was searched for lower electronic and magnetic states in each functional but LAK, which is run without spin, and only where r²SCAN finds no moment. A moment that gains under 0.01 eV is dropped. That form, and up to two within 0.2 eV of it, were then relaxed with their symmetry held in a large cell of 192 sites at the crystal's own lattice, which chose between them. The resistivity is that of a lone defect in the infinite metal, to all orders in the large cell's self-consistent potential (on 3×3×3 k-points), and is averaged over its equivalent sites and orientations. One at.% is one defect for each 100 of the crystal's atoms. At the Y site, a separate search in that small cell began with the guest in holes beside the empty site, or in the place of an unlike neighbour that had moved onto it. A few of its lowest new ends were further starts, and were ranked in the large cell too. One is taken if it's lower by about 0.02 eV or more. PBEsol, RPBE and LAK take the same structure, scaled to their own volume of the crystal. It's the cold, dilute limit, with no phonons, clusters or Kondo effect, and with no spin–orbit coupling unless that is named.", "our tests": "In our r²SCAN tests on about ten symmetric defects in six good metals, a denser mesh or a smearing of 0.04 eV changed the resistivity by at most 2%, and a cell of half the size by at most 4% (or 5% for one very weak scatterer). On 28 impurities' places, about twice as many fresh starts of the same kinds found nothing lower by more than about 0.01 eV, but other kinds of start often did. The functionals' spread is no bound on the error. Every guest between the sites also had a separate search, which began with it in a host atom's place. That found a lower form for about one in twelve, all in compounds, and their records give that form or tell of it. About half of all the guests between the sites also had a wider search in VASP, which led to a form lower than ours for about 4% of them, so some of the rest probably have one too. Where H, B, C, N, O, F, P, S, Cl or Ar stands for a host atom, it was also searched from farther off that site. That found a lower form or pair at about one site in five, as their records say. Other guests had that search only in a few roomy hosts. About 600 of the searched sites also had a wider search in VASP, which led to a still lower form or pair at about 4% of them, so some of the rest probably have one too.", "lab check": "This method passed its lab check on elemental metals. The main method differed from the measured residual resistivities of 67 solutes and vacancies, in 12 elemental metals, by 30% on average, where our limit for passing is 35%. The 6 vacancies were off by a factor of 1.6 on average (5 too high), and the 12 solutes in cobalt by a factor of 1.6 on average (11 too low). The worst was a magnetic solute, too low by a factor of 4.9 in r²SCAN, but within a quarter in three other functionals. The main method differed from 6 less certain values, among them Ru's only two, by a factor of 2.3 on average. We found no measurement for Rh, Ir or a compound.", "host": {"formula": "YSi", "structure": "CrB type", "space group": "Cmcm (63)", "a, b and c in r²SCAN, Å": [4.283, 10.565, 3.842]}, "defects": [{"defect": "O between the sites", "the added resistivity in the dilute limit, in µΩ·cm per at.%, as a mean over directions": {"r²SCAN": 33.2, "PBEsol": 31.2, "RPBE": 32.7, "LAK": 33.5}, "the methods' range, as % of their mean": 7, "that resistivity along each axis, in r²SCAN": {"a": 52.8, "b": 38.1, "c": 8.73}, "that resistivity from the small cell, in r²SCAN": {"relaxed": 33.1}, "the relaxed defect, in r²SCAN": {"nearest atoms' distances from it, Å (and those of their sites in the perfect crystal)": ["2 Y at 2.23 (2.35)", "2 Y at 2.25 (2.35)", "2 Si at 2.72 (2.53)"], "largest move of a host atom, Å": 0.2, "swelling of the crystal at a fixed number of sites, Å³, from the stress": 6.6, "Bader charge, e": -1.42, "host atoms' median Bader charges, e": {"Y": 1.51, "Si": -1.51}}, "search": {"starts": 7, "of which ended in this form": 2, "next lowest ends, in r²SCAN": [{"eV higher, in the small cell": 1.14, "nearest atoms": {"Si": 1}, "shortest distance, Å": 1.73}, {"eV higher, in the small cell": 1.23, "nearest atoms": {"Si": 1}, "shortest distance, Å": 1.7}, {"eV higher, in the small cell": 2.2, "nearest atoms": {"Si": 2}, "shortest distance, Å": 1.76}]}}, {"defect": "O in a hole 2.5 Å from a vacancy on the Y site", "the added resistivity in the dilute limit, in µΩ·cm per at.%, as a mean over directions": {"r²SCAN": 77.9, "PBEsol": 75.4, "RPBE": 76.1, "LAK": 77.7}, "the methods' range, as % of their mean": 3, "that resistivity along each axis, in r²SCAN": {"a": 136.0, "b": 77.9, "c": 20.0}, "that resistivity from the small cell, in r²SCAN": {"relaxed": 78.6, "with the host's atoms left on their sites": 76.6}, "the relaxed defect, in r²SCAN": {"nearest atoms' distances from it, Å (and those of their sites in the perfect crystal)": ["1 Y at 2.14 (2.17)", "2 Y at 2.15 (2.36)"], "largest move of a host atom, Å": 0.22, "distance from the site's middle, Å": 2.52, "swelling of the crystal at a fixed number of sites, Å³, from the stress": 5.0, "Bader charge, e": -1.36, "host atoms' median Bader charges, e": {"Y": 1.51, "Si": -1.51}}, "search": {"starts": 9, "of which ended in this form": 1, "next lowest ends, in r²SCAN": [{"eV higher, in the large cell": 0.04, "nearest atoms": {"Si": 1, "Y": 3}, "shortest distance, Å": 1.84}, {"eV higher, in the large cell": 0.59, "nearest atoms": {"Si": 1, "Y": 2}, "shortest distance, Å": 1.88}, {"eV higher, in the large cell": 0.64, "nearest atoms": {"Si": 1}, "shortest distance, Å": 1.69}]}, "doubts": ["Some of these results are doubtful; see the notes after them."], "notes_on_the_results": {"doubts": ["In r²SCAN it lies 0.4 eV above two separate defects, O between the sites and a vacancy on the Y site, so it's probably only metastable against parting into those."]}}, {"defect": "O bound to a vacancy on the Si site", "the added resistivity in the dilute limit, in µΩ·cm per at.%, as a mean over directions": {"r²SCAN": 83.3, "PBEsol": 77.7, "RPBE": 81.6, "LAK": 83.7}, "the methods' range, as % of their mean": 7, "that resistivity along each axis, in r²SCAN": {"a": 162.0, "b": 72.2, "c": 16.2}, "that resistivity from the small cell, in r²SCAN": {"relaxed": 82.7, "with the host's atoms left on their sites": 73.9}, "the relaxed defect, in r²SCAN": {"nearest atoms' distances from it, Å (and those of their sites in the perfect crystal)": ["1 Y at 2.18 (2.22)", "2 Y at 2.20 (2.34)", "1 Y at 2.37 (2.54)"], "largest move of a host atom, Å": 0.25, "distance from the site's middle, Å": 2.35, "swelling of the crystal at a fixed number of sites, Å³, from the stress": 4.7, "Bader charge, e": -1.44, "host atoms' median Bader charges, e": {"Y": 1.51, "Si": -1.51}}, "search": {"starts": 7, "of which ended in this form": 6, "next lowest ends, in r²SCAN": [{"eV higher, in the large cell": 0.15, "nearest atoms": {"Y": 3}, "shortest distance, Å": 2.11}]}}], "where it sits": {"about": "Each place's energy over the lowest one's, in eV, with any host atom that it replaces returned to the crystal. Vibrations are left out, and this doesn't say how much dissolves. The energies depend on the host's chemical potentials, and are given at the two outer bounds, where one of its own point defects costs nothing. A compound that forms a second phase first can stop an eV or more short of either. A functional is left out if those defects lack it, or if in it they would form by themselves. A place that is lowest at both bounds is lowest at any composition, and otherwise these don't settle it.", "at the bound that is rich in Y": {"between the sites": {"r²SCAN": 0.89, "PBEsol": 0.89, "RPBE": 0.9}, "in a hole 2.5 Å from a vacancy on the Y site": {"r²SCAN": 5.41, "PBEsol": 5.78, "RPBE": 4.99}, "bound to a vacancy on the Si site": {"r²SCAN": 0.0, "PBEsol": 0.0, "RPBE": 0.0}}, "at the bound that is rich in Si": {"between the sites": {"r²SCAN": 0.0, "PBEsol": 0.0, "RPBE": 0.0}, "in a hole 2.5 Å from a vacancy on the Y site": {"r²SCAN": 1.02, "PBEsol": 1.31, "RPBE": 0.88}, "bound to a vacancy on the Si site": {"r²SCAN": 2.61, "PBEsol": 2.7, "RPBE": 2.32}}, "halfway between those": {"between the sites": {"r²SCAN": 0.0, "PBEsol": 0.0, "RPBE": 0.0}, "in a hole 2.5 Å from a vacancy on the Y site": {"r²SCAN": 2.77, "PBEsol": 3.1, "RPBE": 2.49}, "bound to a vacancy on the Si site": {"r²SCAN": 0.86, "PBEsol": 0.91, "RPBE": 0.71}}}, "series": ["The resistivity of O between the sites in conductors for wiring", "The resistivity of foreign atoms between the sites of YSi", "The resistivity of O in place of an atom in conductors for wiring", "The resistivity of foreign atoms on the Y site of YSi", "The resistivity of foreign atoms on the Si site of YSi"], "structures, in r²SCAN": {"crystal": {"primitive vectors, Å": [[0.0, 0.0, -3.8424], [-4.2829, 0.0, 0.0], [-2.1414, 5.2823, 0.0]], "atoms, Å": ["Y -2.1414 3.7982 -2.8818", "Y -4.2829 1.4841 -0.9606", "Si -2.1414 0.797 -2.8818", "Si -4.2829 4.4853 -0.9606"], "supercell, in primitive vectors": [[0, -4, 0], [3, 1, 2], [-3, 1, 2]]}, "O between the sites": {"place in the crystal, Å": [-2.141, 2.44, -0.961], "nearest atoms, from there": ["O 0 0 0", "Y 0 1.324 -1.797", "Y 0 1.324 1.797", "Y 2.063 -0.903 0", "Y -2.063 -0.903 0", "Si 0 -1.802 -2.043", "Si 0 -1.802 2.043", "Si 2.23 2.183 0", "Si -2.23 2.183 0", "Si 0 -3.299 0", "Y 0 4.347 0", "Y 2.131 -0.961 -3.836", "Y -2.131 -0.961 -3.836", "Y 2.131 -0.961 3.836", "Y -2.131 -0.961 3.836", "Si 2.152 3.68 1.934", "Si -2.152 3.68 1.934", "Si 2.152 3.68 -1.934", "Si -2.152 3.68 -1.934", "Si 2.135 2.04 -3.823", "Si -2.135 2.04 -3.823", "Si 2.135 2.04 3.823", "Si -2.135 2.04 3.823", "Y 2.147 -3.935 1.923", "Y -2.147 -3.935 1.923", "Y 2.147 -3.935 -1.923", "Y -2.147 -3.935 -1.923"]}, "O in a hole 2.5 Å from a vacancy on the Y site": {"place of the site that lost its atom, Å": [-2.141, 3.798, -2.882], "nearest atoms, from there": ["O -2.335 -0.951 0", "Si 2.116 0.721 -1.902", "Si 2.116 0.721 1.902", "Si -2.116 0.846 -1.99", "Si -2.116 0.846 1.99", "Si 2.167 2.271 0", "Si -2.152 2.317 0", "Si 0.068 -3.194 0", "Y 0.009 2.919 1.897", "Y 0.009 2.919 -1.897", "Y -2.101 -2.203 -1.736", "Y -2.101 -2.203 1.736", "Y 2.125 -2.292 -1.896", "Y 2.125 -2.292 1.896", "Y -0.013 0.015 -3.846", "Y -0.013 0.015 3.846", "Y -4.268 -0.043 0", "Y 4.319 0.013 0", "Si -0.003 -2.987 -3.804", "Si -0.003 -2.987 3.804", "Si 2.154 2.283 3.837", "Si 2.154 2.283 -3.837", "Si -2.15 2.344 3.876", "Si -2.15 2.344 -3.876", "Si 0.008 -4.642 1.932", "Si 0.008 -4.642 -1.932", "Si 4.273 -2.99 0", "Si -4.381 -3.167 0"]}, "O bound to a vacancy on the Si site": {"place in the crystal, Å": [-2.141, 0.797, -2.882], "nearest atoms, from there": ["O 0 1.599 1.719", "Si 0 -1.536 -1.939", "Si 0 -1.691 1.993", "Y 2.005 0.706 1.926", "Y -2.005 0.706 1.926", "Y 2.126 0.688 -1.979", "Y -2.126 0.688 -1.979", "Y 0 3.059 0.094", "Y 2.092 -2.277 0.006", "Y -2.092 -2.277 0.006", "Si 0 -0.014 -3.871", "Si 0 -0.21 3.987", "Si -4.206 0.002 0.005", "Si 4.206 0.002 0.005", "Si 2.133 3.694 -1.909", "Si -2.133 3.694 -1.909", "Y 0 2.937 3.677", "Si 2.218 3.827 1.919", "Si -2.218 3.827 1.919", "Y 0 2.996 -3.834", "Si -4.258 -1.6 1.92", "Si 4.258 -1.6 1.92", "Si -4.264 -1.595 -1.917", "Si 4.264 -1.595 -1.917", "Y 2.118 -2.283 -3.851", "Y -2.118 -2.283 -3.851", "Y 0 -4.585 -1.921"]}}, "run_times": ["r²SCAN relaxation of the perfect crystal in our DFT code (4 atoms): 26 s on 8 vCPUs (AMD EPYC).", "r²SCAN relaxations from several starts, without symmetry, in our DFT code, 5 runs (64 to 65 atoms): 765 to 5,846 s each on 16 vCPUs (AMD EPYC, Intel Xeon).", "r²SCAN search for lower electronic states in our DFT code, 3 runs (64 to 65 atoms): 630 to 2,132 s each on 16 vCPUs (AMD EPYC, Intel Xeon 6975P-C, Intel Xeon Platinum 8375C).", "PBEsol stresses of the perfect crystal, for its volume, in our DFT code (4 atoms): 21 s on 8 vCPUs (AMD EPYC).", "PBEsol search for lower electronic states in our DFT code, 3 runs (64 to 65 atoms): 300 to 442 s each on 16 vCPUs (Intel Xeon, Intel Xeon 6975P-C).", "RPBE stresses of the perfect crystal, for its volume, in our DFT code (4 atoms): 39 s on 8 vCPUs (AMD EPYC).", "RPBE search for lower electronic states in our DFT code, 3 runs (64 to 65 atoms): 288 to 470 s each on 16 vCPUs (Intel Xeon, Intel Xeon 6975P-C).", "r²SCAN relaxation in our DFT code (193 atoms): 1,155 s on 16 vCPUs (Intel Xeon).", "r²SCAN residual resistivity in our DFT code, 8 runs (64 to 193 atoms): 97 to 1,652 s each on 16 vCPUs (AMD EPYC, Intel Xeon, Intel Xeon 6975P-C).", "PBEsol residual resistivity in our DFT code, in which at least one calculation stopped for want of memory: 396 s on 16 vCPUs (Intel Xeon).", "PBEsol residual resistivity in our DFT code (193 atoms): 27 s on one H100.", "RPBE residual resistivity in our DFT code, in which at least one calculation stopped for want of memory: 270 s on 16 vCPUs (Intel Xeon).", "RPBE residual resistivity in our DFT code (193 atoms): 26 s on one H100.", "LAK stresses of the perfect crystal, for its volume, in our DFT code (4 atoms): 49 s on 8 vCPUs (AMD EPYC).", "LAK residual resistivity in our DFT code, in which at least one calculation stopped for want of memory, 3 runs: 100 to 521 s each on 16 vCPUs (AMD EPYC, Intel Xeon, Intel Xeon 6975P-C).", "LAK residual resistivity in our DFT code, 3 runs (192 to 193 atoms): 33 to 34 s each on one H100.", "r²SCAN single point on the perfect supercell in our DFT code, 2 runs (64 to 192 atoms): 27 to 52 s each on 16 vCPUs (AMD EPYC).", "PBEsol single point on the perfect supercell in our DFT code (192 atoms): 72 s on 16 vCPUs (Intel Xeon 6975P-C).", "RPBE single point on the perfect supercell in our DFT code (192 atoms): 80 s on 16 vCPUs (Intel Xeon Platinum 8488C).", "r²SCAN stresses of the perfect crystal, for its volume, in our DFT code (4 atoms): 66 s on 8 vCPUs (AMD EPYC).", "r²SCAN relaxation in our DFT code, in which at least one calculation stopped for want of memory, 6 runs: 226 to 1,017 s each on 16 vCPUs (AMD EPYC, Intel Xeon 6975P-C).", "r²SCAN relaxation in our DFT code, 6 runs (192 atoms): 25 to 36 s each on one H100.", "PBEsol residual resistivity in our DFT code, 2 runs (192 atoms): 400 to 863 s each on 16 vCPUs (AMD EPYC, Intel Xeon).", "RPBE residual resistivity in our DFT code, 2 runs (192 atoms): 460 to 503 s each on 16 vCPUs (AMD EPYC)."]}